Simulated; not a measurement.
{"formula": "Ag3Sc3AlSe8", "space_group": "R-3m", "property": "Bader charges", "method": {"name": "r²SCAN, with Bader's analysis of the density", "program": "our DFT code", "known_error": "In our tests on over 100 crystals, our DFT code's and VASP's mean charges of an element differed by 0.01 e in the median, and by about 0.3 e at most, in perchlorates, where our DFT code's match a calculation with all the electrons."}, "notes": ["A Bader charge is not an oxidation state: in a salt it's usually smaller, and in an alloy it also counts how the atoms share the space.", "Our own script averages the atoms' charges, and gives any maximum of the density on a bond between two like atoms of a non-metal or metalloid to those atoms.", "Electrons between the atoms, as in an electride, count as an atom's unless the density has a maximum there."], "structure": {"cell": {"a": 7.752, "c": 19.571}, "sites": [["Ag", "9d", 0.5, 0, 0.5], ["Sc", "9e", 0.5, 0, 0], ["Al", "3a", 0, 0, 0], ["Se", "6c", 0, 0, 0.2578], ["Se", "18h", 0.1586, 0.8414, 0.0755]], "relaxed_in": "r²SCAN", "starting_structure": "a calculated one from the Alexandria database"}, "values": {"mean_charges_e": {"Ag": 0.47, "Sc": 1.79, "Al": 2.22, "Se": -1.13}, "mean_basin_volumes_Å3": {"Ag": 19.1, "Sc": 10.8, "Al": 5.7, "Se": 30.4}}, "ground_state": {"method": "r²SCAN", "program": "our DFT code", "energy_above_hull_meV_per_atom": 86, "magnetic_order": "none"}, "notes_on_the_results": {"notes": ["The remaining notes are on the crystal's structure and ground state.", "The ground state's Fermi level lies about 0.3 eV below a gap of about 1.1 eV, with 1 hole between them for every 15 atoms."]}, "run_times": {"this_property": ["Our DFT code, r²SCAN single point with Bader charges (15 atoms, 320 k-points): 10 s on 16 vCPUs (AMD EPYC)."]}}